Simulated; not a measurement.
{"formula": "Sr2CuO2F", "space_group": "R-3m", "property": "band gap", "method": {"name": "HSE06, without phonons or spin–orbit coupling, but for the values that name the coupling", "program": "dft", "known_error": "In our tests on 80 compounds of Cu or Ag, HSE06 missed the measured gap by 0.35 eV on average, and was usually too narrow."}, "notes": ["HSE06's band edges were sought on its k-mesh, at points where the ground state's bands lie at or near their edges, and where its own levels pointed to a narrower gap. So a place that symmetry doesn't fix is usually taken from those bands, and is only rough.", "Coordinates of k are in the reciprocal axes of the conventional cell.", "The remaining notes are on the crystal's structure and ground state.", "r²SCAN binds monovalent Cu in oxides too weakly against divalent Cu and the metal, by about 0.1 eV for each Cu atom in our test against measurement. So it makes Cu₂O unstable against CuO and Cu, though the real one is stable."], "values": {"band_gap_eV": 3.83, "gap_type": "indirect", "valence_top_at": "near k = (0.3, 0.3, 0)", "conduction_bottom_at": "Γ", "least_direct_gap_eV": 4.31, "least_direct_gap_at": "Γ", "band_gap_with_spin_orbit_eV": 3.81}, "structure": {"cell": {"a": 3.944, "c": 24.417}, "sites": [["Sr", "6c", 0, 0, 0.2318], ["Cu", "3a", 0, 0, 0], ["O", "6c", 0, 0, 0.0736], ["F", "3b", 0, 0, 0.5]], "relaxed_in": "r²SCAN", "starting_structure": "a calculated one from the Open Quantum Materials Database"}, "ground_state": {"method": "r²SCAN", "program": "dft", "energy_above_hull_meV_per_atom": 92, "band_gap_eV": 2.51, "magnetic_order": "none"}, "notes_on_the_results": {"notes": ["The gap with spin–orbit coupling is HSE06's, less the 0.02 eV that the coupling takes from the gap in r²SCAN on this structure."]}, "run_times": {"this_property": ["HSE06 single point with band energies (6 atoms, 100 k-points, bands at 4 k-points): 12 s on 16 vCPUs (AMD EPYC).", "r²SCAN+SOC single point with band energies (6 atoms, 100 k-points, with a search for the band edges over many further k-points): 7 s on 16 vCPUs (AMD EPYC).", "Together these used 5.1 vCPU-minutes.", "Of these, the runs added for a study of the band edges with spin–orbit coupling (methods run: r²SCAN+SOC) used 1.9 vCPU-minutes.", "A calculation may also rest on runs that weren't added for it."]}}